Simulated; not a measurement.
{"formula": "RbGd2CuSeS3", "space_group": "Cmcm", "property": "Mössbauer parameters", "of": {"nucleus": "155Gd"}, "method": {"name": "r²SCAN", "program": "dft", "known_error": "In our tests its isomer shifts missed 17 measured ones by 0.02 mm/s on average, of a range of 0.7."}, "notes": ["The parameters are for atoms at rest. Velocities are for the γ ray of 86.5 keV. The coupling is eQVzz, for the ground level's tabulated quadrupole moment Q of +1270 mb (Stone, IAEA, INDC(NDS)-0833, 2021).", "The isomer shift is against a source in SmPd₃, from the density at the nucleus by a straight line that is fitted to the measured shifts of 17 sites. Thirteen of those sites are in closely related silicides, and none is in an oxide. In our tests on three metals, Vzz was 0.4 to 1.6 times the measured one.", "Spin–orbit coupling is left out, which can move the gradients at and beside Gd. In our tests it moved some heavy elements' by next to nothing, and Bi's in Bi₂Se₃ by over half.", "The gradients are those of the magnetic state, whose order, uneven filling of the orbitals or slight distortion can give a site a gradient or an asymmetry that the structure's symmetry forbids.", "The remaining notes are on the crystal's structure and ground state.", "r²SCAN can choose the wrong magnetic order, or give one to a crystal that really has none."], "structure": {"cell": {"a": 4.051, "b": 13.959, "c": 13.97}, "sites": [["Rb", "4c", 0, 0.1156, 0.25], ["Gd", "8f", 0, 0.366, 0.0576], ["Cu", "4c", 0, 0.8321, 0.25], ["Se", "4c", 0, 0.4308, 0.25], ["S", "4a", 0, 0, 0], ["S", "8f", 0, 0.257, 0.6091]], "relaxed_in": "r²SCAN", "starting_structure": "a calculated one from the Open Quantum Materials Database"}, "values": {"sites": {"Gd": {"isomer_shift_mm_per_s": 0.56, "quadrupole_coupling_mm_per_s": 1.39, "Vzz_1e21_V_per_m2": 3.15, "asymmetry": 0.23, "Vzz_axis": "at 53° to its shortest bond (to S)"}}}, "ground_state": {"method": "r²SCAN", "program": "dft", "energy_above_hull_meV_per_atom": 5, "magnetic_order": "antiferromagnetic"}, "notes_on_the_results": {"notes": ["No hyperfine field is given, since in our tests at Eu and Gd its contact part was 3 to 8 times the whole measured field.", "The remaining notes are on the crystal's structure and ground state.", "At its size, the gap in r²SCAN is typically 20 to 40% too narrow, by our tests, and can be under half the real one."]}, "run_times": {"this_property": ["r²SCAN single point with electric field gradients (16 atoms, 96 k-points, spin-polarised): 1.7 min on 16 vCPUs (Intel Xeon)."]}}